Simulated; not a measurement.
{"formula": "Sc6AsP2S3", "space_group": "C2/m", "property": "Bader charges", "method": {"name": "r²SCAN, with Bader's analysis of the density", "program": "our DFT code", "known_error": "In our tests on over 100 crystals, our DFT code's and VASP's mean charges of an element differed by 0.01 e in the median, and by about 0.3 e at most, in perchlorates, where our DFT code's match a calculation with all the electrons."}, "notes": ["A Bader charge is not an oxidation state: in a salt it's usually smaller, and in an alloy it also counts how the atoms share the space.", "Our own script averages the atoms' charges, and gives any maximum of the density on a bond between two like atoms of a non-metal or metalloid to those atoms.", "Electrons between the atoms, as in an electride, count as an atom's unless the density has a maximum there."], "structure": {"cell": {"a": 16.331, "b": 3.74, "c": 7.505, "beta": 103.34}, "sites": [["Sc", "4i", 0.1681, 0, 0.0932], ["Sc", "4i", 0.1694, 0, 0.5779], ["Sc", "4i", 0.497, 0, 0.7459], ["As", "2a", 0, 0, 0], ["P", "4i", 0.3331, 0, 0.6659], ["S", "2c", 0, 0, 0.5], ["S", "4i", 0.3341, 0, 0.1662]], "relaxed_in": "r²SCAN", "starting_structure": "a calculated one from the Alexandria database"}, "values": {"mean_charges_e": {"Sc": 1.68, "As": -1.74, "P": -1.88, "S": -1.52}, "mean_basin_volumes_Å3": {"Sc": 10.7, "As": 28.2, "P": 26.8, "S": 25.7}}, "ground_state": {"method": "r²SCAN", "program": "our DFT code", "energy_above_hull_meV_per_atom": 5, "magnetic_order": "none"}, "run_times": {"this_property": ["Our DFT code, r²SCAN single point with Bader charges (12 atoms, 450 k-points): 19 s on 16 vCPUs (AMD EPYC)."]}}